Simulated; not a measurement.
{"formula": "LiIO3", "space_group": "P6_3", "property": "the electronic and static permittivities, Born charges and optical vibrations at Γ", "method": {"name": "the dielectric response, starting from the crystal as relaxed in B3LYP", "program": "our DFT code", "run_in": "B3LYP", "as_run": ["Our DFT code calculated the response to a field and the vibrations at Γ by perturbation theory in B3LYP, for the relaxed crystal. The force constants come from a coarser k-mesh than usual, and are corrected by the change that r²SCAN shows between the two."], "by_quantity": ["birefringence: B3LYP, of the electrons alone, at long wavelengths; in size", "refractive index: B3LYP, of the electrons alone, at long wavelengths"], "in_general": "Perturbation theory gives the electronic permittivity and, except in most magnets, the Born charges. Where it can't take the ground state's functional, another stands in. Harmonic vibrations give the ions' part. Against measurements, r²SCAN's electronic permittivity was typically 5% off (HSE06's 2%), at worst 31% high or 66% low, and the top frequency 3%. Across 120 crystals, r²SCAN's static permittivity was typically 4% off below 20, and 21% above. Our DFT code gives the electrons' response and force constants. A repeat uses VASP. Our own scripts take slopes where runs give only forces or Berry phases, impose symmetry and sum rules, find the modes, and apply Gonze and Lee's formulas."}, "notes": ["Our DFT code calculated the response to a field and the vibrations at Γ by perturbation theory in B3LYP, for the relaxed crystal. The force constants come from a coarser k-mesh than usual, and are corrected by the change that r²SCAN shows between the two."], "values": {"electronic_permittivity": 3.11, "static_permittivity": 7.4, "refractive_index": 1.763, "birefringence": 0.132, "lowest_optical_vibration_at_Γ_in_cm⁻¹": 65, "highest_vibration_at_Γ_without_the_longitudinal_shift_in_cm⁻¹": 811, "highest_vibration_at_Γ_with_the_longitudinal_shift_in_cm⁻¹": 834}, "structure": {"cell": {"a": 5.548, "c": 5.315}, "sites": [["Li", "2a", 0, 0, 0], ["I", "2b", "1/3", "2/3", 0.0634], ["O", "6c", 0.0998, 0.7581, 0.2204]], "relaxed_in": "B3LYP", "starting_structure": "a measured one from the Crystallography Open Database"}, "notes_on_the_results": {"notes": ["Electronic permittivity ε∞, with the ions held: 3.26 in the plane of a and b and 2.80 along c, with a mean of 3.11. Well below the gap and above the vibrations, the mean gives a refractive index of 1.763, and the birefringence is 0.132, with the lower index for a field along c.", "Born charges in e, as means over directions: Li +1.33 (principal values +1.09, +1.45 and +1.45), I +3.19 (principal values +2.68, +3.45 and +3.45), O −1.51 (principal values −2.34, −1.26 and −0.93). For a shift and a field along c they are +1.09, +2.68 and −1.26.", "Static permittivity, with the ions free and the cell held: 7.81 in the plane of a and b and 6.44 along c, with a mean of 7.35. Of the 4.25 that the ions add to the mean, 2.34 comes from the vibration at 314 cm⁻¹ (kinetic energy 81% Li and 19% O), 0.60 from that at 363 cm⁻¹ (77% O and 15% I) and 0.57 from that at 173 cm⁻¹ (85% Li). The lowest vibration that adds 0.1 or more is at 165 cm⁻¹ (90% O), and adds 0.18. The polar vibrations' mean frequency, weighted by what each adds and taken over inverse squares, is 276 cm⁻¹.", "Optical vibrations at Γ, without the longitudinal shift, run from 65 to 811 cm⁻¹, and number 27. The lowest one's kinetic energy is 68% I and 25% O, and the highest one's 93% O. With the field that a long polar wave brings, the highest frequency in any direction is 834 cm⁻¹, and that vibration's kinetic energy is 85% O and 14% I."]}, "run_times": {"this_calculation": ["Our DFT code, B3LYP DFPT Γ-point phonons with their ground state (10 atoms, 36 k-points): 3.4 min on 16 vCPUs (Intel Xeon).", "Our DFT code, r²SCAN DFPT Γ-point phonons with their ground state (10 atoms, 36 k-points): 97 s on 4 vCPUs (Intel Xeon).", "Our DFT code, r²SCAN DFPT Γ-point phonons with their ground state (10 atoms, 80 k-points): 1.8 min on 16 vCPUs (Intel Xeon).", "Our DFT code, B3LYP single point (10 atoms, 3×3×3 k-mesh): 15 s on 16 vCPUs (AMD EPYC).", "Our DFT code, B3LYP DFPT permittivity and Born charges with their ground state (10 atoms, 3×3×3 k-mesh): 59 s on 16 vCPUs (AMD EPYC).", "Together these used 1.8 vCPU-hours."]}}